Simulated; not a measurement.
{"formula": "Y3Ga5O12", "space_group": "Ia-3d", "property": "point defect", "of": {"defect": "Zr on Y's site"}, "method": {"name": "HSE06 supercell at one k-point, with the atoms held where r²SCAN left them after a search in PBEsol, and corrected for its size", "program": "VASP 6.6.1, with our DFT code for the band gap and the permittivities, and pydefect 0.10.1 for the correction", "known_error": "Twenty donors' levels were 0.13 eV from measured ones on average, but the eight deeper than 0.1 eV were 0.3 off and the worst 1.2."}, "notes": ["Charges from +1 to −1 were calculated, in a supercell of 80 atoms whose images lie 10.6 Å apart. There, at one mean-value k-point, away from Γ, VASP relaxed nine defect structures with PBEsol, and then, with r²SCAN, the best at each charge that the defect held. A relaxation stops, often at its first step in the second functional, once it is predicted to gain under 4 meV more in the first or 8 meV in the second, and that gain is counted. One that runs out of steps may have up to 50 meV left. The size correction (after Kumagai and Oba) uses a static permittivity of 12.5.", "Only the nearest neighbours are listed, so longer bonds may be left out.", "The remaining notes are on the crystal's structure and ground state.", "The gap in r²SCAN is typically 20 to 30% too narrow, by our tests."], "caution": "Some of these results are doubtful; see the notes after them.", "structure": {"cell": {"a": 12.282}, "sites": [["Y", "24c", 0.125, 0, 0.25], ["Ga", "16a", 0, 0, 0], ["Ga", "24d", 0.375, 0, 0.25], ["O", "96h", 0.0276, 0.0552, 0.6499]], "relaxed_in": "r²SCAN", "starting_structure": "a measured one from the Crystallography Open Database"}, "values": {"host_band_gap_eV": 5.35, "stable_charges": [1, 0], "further_charges_may_be_stable": true, "transition_levels": [{"charges": "+1/0", "above_valence_band_eV": null, "below_conduction_band_eV": null}]}, "ground_state": {"method": "r²SCAN", "program": "our DFT code", "energy_above_hull_meV_per_atom": 0, "magnetic_order": "none"}, "notes_on_the_results": {"notes": ["VASP then ran HSE06 on three of the defect's structures and on the perfect cell, with the atoms held. Those are the states that were stable in r²SCAN or might become so, and the hybrid hasn't tested any other charge. The valence-band top is the perfect cell's highest level, moved by r²SCAN's step from its k-point to the true top, and the gap of 5.3 eV is HSE06's by our DFT code.", "As the Fermi level rises through the gap, the defect's charge goes from +1 to 0. (+1/0) isn't settled: at a charge of 0, the study in r²SCAN, with self-interaction taken out, traps its electron, and the hybrid binds it less than that study does, and by under 0.6 eV if at all, on a structure from that study. It isn't known whether the defect can turn negative.", "Counting from the valence-band top, the study from r²SCAN's energies, in the same gap, has (+1/0) at 4.49 eV. That study's energy at a charge of 0 isn't plain r²SCAN's, whose self-interaction tends to spread a carrier. The trapped electron's energy is taken from its orbital, as calculated in the same structure without that carrier.", "At a charge of +1, it has 8 O at 2.21 to 2.34 Å, where Y had 8 O at 2.34 to 2.44 Å.", "With self-interaction taken out, the study in r²SCAN traps an electron 0.86 eV from the conduction-band bottom, at a charge of 0. Methods can differ by half an eV or more on such a carrier, even on one structure.", "Where Zr has a partly filled d or f shell, its levels are less sure, since its structures and spins are r²SCAN's, and a hybrid too can misplace such a shell. At a charge of −1 the extra electrons spread widely from each of the search's usual starting structures that settled in PBEsol, whose conduction band lies too low. So four distorted starting structures were relaxed again at a k-point where that band lies 1.09 eV higher. The lowest structure that kept those electrons localised was relaxed in r²SCAN at the usual k-point, and kept them there too.", "These further numbers aren't settled. A state at a charge of 0 isn't counted, since a carrier is bound less than in r²SCAN with its self-interaction taken out. If it is counted, then by HSE06's own states, at +1 and 0, (+1/0) lies 0.40 eV below the conduction-band bottom.", "No starting structure put a second electron into the first one's distortion, so a state with two may lie lower than any here, which would deepen its level or add one.", "HSE06 often makes so wide a gap too narrow, by a few tenths of an eV or, in the widest, by over 2 eV, so levels may lie further from one edge or both than is given, and one just inside the true gap may be missed."]}, "run_times": {"this_property": ["Our DFT code, r²SCAN single point (80 atoms, 3×3×3 k-mesh): 10 s on 16 vCPUs (AMD EPYC).", "Our DFT code, HSE06 single point (80 atoms, 2×2×2 k-mesh): 2.6 min on 32 vCPUs (AMD EPYC).", "Our DFT code, r²SCAN single point with band energies (80 atoms, 3×3×3 k-mesh, bands at 4 k-points): 16 s on 16 vCPUs (AMD EPYC).", "Our DFT code, r²SCAN DFPT Γ-point phonons, permittivity and Born charges with their ground state (80 atoms, 3×3×3 k-mesh, further k-points of its own for the field's response): 7.0 min on 16 vCPUs (AMD EPYC).", "pydefect, finite-size charge corrections, 16 runs: 2 to 3 s each on 4 vCPUs (AMD EPYC), summing to 36 s.", "Its runs, timed or not, include those on the perfect crystal, and the semilocal search for the defect's structures."]}}